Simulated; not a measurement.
{"formula": "Na2NpGeO6", "space_group": "P4_2/m", "property": "magnetic ground state among collinear orders", "method": {"name": "r²SCAN", "program": "dft", "known_error": "On compounds of Ce, Yb and the actinides in our tests, it told rightly whether a magnet has a net moment or is an antiferromagnet in 29 of 41, and gave moments to 30 of 43 that have no magnetic order."}, "notes": ["The moments are spins alone, and a site's is that within a sphere whose radius is about 0.4 of its atom's shortest bond.", "A label such as O1 counts that element's sites, in the structure's order.", "The values with spin–orbit coupling rest on a further run, with no atom moved and the spins started along c. All the others leave it out. A small change in an actinide's spin doesn't show that the coupling matters little.", "A partly filled 5f shell has several states in r²SCAN, and a calculation can end in one that is up to 0.1 eV per atom above the lowest, with another gap and another ranking of the magnetic orders.", "The moments on neptunium are the spins alone, without the orbital moment, which opposes the spin and is usually as large or larger. The real moments on neptunium, and their order, may be quite different, or they may vanish.", "r²SCAN puts the filled 5f levels of neptunium too high and the empty ones too low, so the real gap may be much wider than r²SCAN's, as it was by 1.5 to 2 eV in our tests of three dioxides.", "With spin–orbit coupling a gap in r²SCAN is usually too narrow, so it needn't be nearer the real one than the gap without."], "caution": "Some of these results are doubtful; see the notes after them.", "values": {"magnetic_order": "ferromagnetic", "kind_of_order_is_decided_in_this_method": false, "net_moment_μB_per_formula_unit": 1.0, "magnetisation_T": 0.084, "site_moments_μB": {"Np": 0.84, "O1": -0.03}, "with_spin_orbit": {"sizes_of_spin_moments_μB": {"Np": 0.77}, "net_spin_moment_μB_per_formula_unit": 0.93}, "without_it_on_the_same_k_points": {"sizes_of_spin_moments_μB": {"Np": 0.84}, "net_spin_moment_μB_per_formula_unit": 1.0}, "list_of_orders": [{"order": "parallel spins", "energy_meV_per_magnetic_atom": 0}, {"order": "spins opposed in half of the Np–Np pairs at 5.36 Å and half at 6.11 Å", "energy_meV_per_magnetic_atom": 0.3}, {"order": "spins opposed in none of the Np–Np pairs at 5.36 Å and half at 6.11 Å", "energy_meV_per_magnetic_atom": 0.3}, {"order": "spins opposed in all of the Np–Np pairs at 5.36 Å and half at 6.11 Å", "energy_meV_per_magnetic_atom": 0.3}]}, "structure": {"cell": {"a": 5.364, "c": 9.587}, "sites": [["Na", "2c", 0, 0.5, 0], ["Na", "2e", 0, 0, 0.25], ["Np", "2d", 0, 0.5, 0.5], ["Ge", "2f", 0.5, 0.5, 0.25], ["O", "4j", 0.2024, 0.1584, 0], ["O", "8k", 0.2683, 0.3404, 0.3453]], "relaxed_in": "r²SCAN", "starting_structure": "a guess, made by putting other elements into another crystal's structure, and relaxing or resizing it with learned potentials"}, "ground_state": {"method": "r²SCAN", "program": "dft", "energy_above_hull_meV_per_atom": 0}, "notes_on_the_results": {"notes": ["By their coarse meshes of k-points, the list's energies can be several meV off.", "The lowest orders that were compared lie within 1 meV per magnetic atom of each other, so in this method the crystal would order only below about 10 K, if at all, unless other pairs of spins couple more strongly.", "The magnetic order is undecided, since the lowest states are too close to rank with confidence. One of them has opposed spins and no net moment, and the values are for another.", "This is the lowest state found from six collinear starts. The list's distances and energies, per Np, are from rougher runs with fewer k-points, on the structure relaxed from parallel spins. With the full k-points, and relaxed only where that promised a gain, the best other state of short period (spins opposed in all of the pairs at 5.36 Å and half at 6.11 Å) lies 0.3 meV per Np higher. An order that turns over less often, as with two layers up and two down, or unevenly, as with one spin in four, lies closer to parallel spins, at +0.3 meV per Np with the full k-points, but isn't counted as the best other state. The list leaves out further states, from +0.6 up."]}}